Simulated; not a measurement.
{"formula": "MnNi3Ga2", "space_group": "P-3m1", "property": "relaxed structure and formation energy", "method": {"name": "r²SCAN", "program": "dft", "known_error": "On magnetic metals in our tests, it missed measured formation enthalpies by 0.08 eV per atom and volumes by 2% on average. Its competing phases and elements may have used any of our builds. Put on one zero, their energies agreed within 0.13 meV per atom in nine of ten, but about one magnetic run in fifty ended in another state."}, "notes": ["A learned potential took the relaxation's first steps, and DFT finished it. No distortion of lower symmetry was looked for, except any that an order of spins or orbitals brings, so the crystal may be unstable against one.", "The hull is built from a list of measured and predicted phases of these elements, in the same method. Most of those were relaxed by a learned potential and then loosely by DFT, which in a few left the potential's cell as it was.", "In our tests the cohesive energies of 22 transition metals missed by 0.4 eV per atom on average, and a compound carries its elements' errors in proportion.", "The states at the Fermi level are averaged over about 0.1 eV.", "A label such as Ni1 counts that element's sites, in the structure's order.", "The formation energy is relative to antiferromagnetic δ-Mn (lower in r²SCAN than its usual form), ferromagnetic fcc Ni and α-Ga.", "Our list of phases has no other structure of this formula, so none was compared.", "r²SCAN can give a metal moments that are too large, or that the real one lacks, and can choose the wrong order."], "caution": "Some of these results are doubtful; see the notes after them.", "values": {"formation_energy_eV_per_atom": -0.373, "energy_above_hull_meV_per_atom": 21, "cohesive_energy_eV_per_atom": 4.18, "band_gap_eV": 0.0, "states_at_fermi_level_per_eV_per_atom": 0.59, "unenhanced_sommerfeld_coefficient_mJ_per_K2_per_mol_of_atoms": 1.39, "density_g_per_cm3": 8.55, "volume_Å3_per_atom": 11.99, "magnetic_order": "antiferromagnetic", "kind_of_order_is_decided_in_this_method": true, "net_moment_μB_per_formula_unit": 0.0, "dimensions_of_bonding": 3, "is_polar": false, "nearest_neighbours_Å": {"Ni–Ga": 2.45, "Mn–Ni": 2.51}, "neighbours": {"Mn": "8 Ni (6 at 2.51 and 2 at 2.52 Å) and 6 Ga at 2.84 Å", "Ni1": "6 Ga at 2.52 Å, 2 Mn at 2.52 Å and 6 Ni at 2.85 Å", "Ni2": "5 Ga (3 at 2.45, 1 at 2.51 and 1 at 2.53 Å), 3 Mn at 2.51 Å and 3 Ni at 2.85 Å", "Ga": "8 Ni at 2.45 to 2.53 Å and 3 Mn at 2.84 Å"}, "shortest_distances_of_other_pairs_Å": {"Ga–Ga": 2.97}, "lowest_mixture_of_other_formulas": [{"formula": "Ni2MnGa", "space_group": "I4/mmm", "share_of_atoms": 0.667, "formation_energy_eV_per_atom": -0.391, "structure_is_from": "the Materials Project"}, {"formula": "NiGa", "space_group": "P6/mmm", "share_of_atoms": 0.333, "formation_energy_eV_per_atom": -0.402, "structure_is_by_analogy": true}], "energy_above_that_mixture_meV_per_atom": 21}, "structure": {"cell": {"a": 4.061, "c": 5.04}, "sites": [["Mn", "1a", 0, 0, 0], ["Ni", "1b", 0, 0, 0.5], ["Ni", "2d", "1/3", "2/3", 0.1787], ["Ga", "2d", "1/3", "2/3", 0.6813]], "relaxed_in": "r²SCAN", "before_relaxation": {"source": "a calculated one from the Alexandria database", "space_group": "P-3m1", "cell": {"a": 4.104, "c": 5.064}, "sites": [["Mn", "1a", 0, 0, 0], ["Ni", "1b", 0, 0, 0.5], ["Ni", "2d", "1/3", "2/3", 0.1855], ["Ga", "2d", "1/3", "2/3", 0.688]]}}, "notes_on_the_results": {"notes": ["In a separate calculation of its elastic constants at 0 K, a strain lowered the structure's energy, so it came out mechanically unstable. These values are for it undistorted.", "The NiGa in the mixture lies 41 meV per atom below a measured form, which is in space group Pm-3m (COD 1523760).", "The relaxed crystal is itself among the listed phases, one from Alexandria.", "Against the structure on which the magnetic orders were first compared, the lowest one's relaxation shifts atoms by up to 0.05 Å."]}, "run_times": {"relaxation_and_ground_state": ["The learned potential PET-OMat, first guess at the structure, which DFT may not use (6 atoms): 10 s on 4 vCPUs (AMD EPYC).", "r²SCAN single point, 7 runs (spin-polarised): from 6 s (6 atoms, 144 k-points) to 18 s (6 atoms, 1,152 k-points) on 4 vCPUs (AMD EPYC), summing to 72 s.", "r²SCAN single point, 6 runs (spin-polarised): from 8 s (12 atoms, 288 k-points, light settings) to 23 s (24 atoms, 144 k-points, light settings) on 16 vCPUs (AMD EPYC), summing to 96 s.", "r²SCAN relaxation, 3 runs (spin-polarised): from 11 s (6 atoms, 486 k-points, 6 steps) to 18 s (12 atoms, 576 k-points, 5 steps) on 16 vCPUs (AMD EPYC), summing to 42 s.", "r²SCAN single point with band energies (12 atoms, 576 k-points, bands at 206 k-points, spin-polarised): 24 s on 16 vCPUs (AMD EPYC).", "Together these used 49 vCPU-minutes."]}}